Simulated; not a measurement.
{"formula": "CoRhP", "space_group": "Pnma", "property": "orbital make-up of the electronic states", "method": {"name": "r²SCAN, with Löwdin's projections of the states", "program": "our DFT code", "known_error": "In our tests on 61 crystals, our DFT code and VASP agreed within 0.05 eV on a centre and 1 point on a share nine times in ten, but another choice of orbitals often changes a share by 10 to 60% of itself, and typically moves a centre by 0.1 eV, or by 0.3 for an early metal's d and 0.7 for a metal's p."}, "notes": ["Our DFT code projects the states on free atoms' orbitals, made orthogonal by Löwdin's method, and our own script averages over energy, so counts and shares are approximate.", "A shell's centre is the mean energy of the middle 80% of its filled states, over all its element's atoms, and its marks are the means around their 10% and 90% points. Its count includes its share of the bonds, so a formally empty shell has one too.", "Energies are from the Fermi level, and states are counted down to −12 eV, or −17 for P 3p. A shell may have gaps between its marks, so its centre is a mean and needn't be a level. Weight in a distant band can pull a mark far out, and the centre too.", "Densities of states are of both spins, and are converged to about 5%, except beside narrow peaks and in dips. Those at the Fermi level are averaged over about 0.1 eV, so beside a steep edge they take in its tail.", "The rest of the states lies in shells that aren't named, such as most elements' outer s, or in no orbital, as between the atoms. Most metals' empty p shells aren't projected on, so their neighbours' counts and shares take in part of that weight.", "The remaining notes are on the crystal's structure and ground state.", "r²SCAN puts the magnetic metals Cr, Fe and Co too low in energy beside many of their compounds, so one that has been made can seem unstable, most of all where that element is among its competing phases.", "r²SCAN can give a metal moments that are too large, or that the real one lacks, and can choose the wrong order."], "caution": "The crystal's structure or ground state is in some doubt; see the notes after the results.", "structure": {"cell": {"a": 5.805, "b": 3.628, "c": 6.634}, "sites": [["Co", "4c", 0.1386, 0.25, 0.0646], ["Rh", "4c", 0.0395, 0.25, 0.6649], ["P", "4c", 0.2678, 0.25, 0.3753]], "relaxed_in": "r²SCAN", "starting_structure": "a calculated one from the Alexandria database"}, "values": {"filled_shells": {"Co 3d": {"electrons_per_atom": 7.9, "centre_eV": -2.35, "lower_mark_eV": -5.1, "upper_mark_eV": -0.7}, "Rh 4d": {"electrons_per_atom": 8.2, "centre_eV": -3.14, "lower_mark_eV": -6.2, "upper_mark_eV": -0.8}, "P 3p": {"electrons_per_atom": 3.5, "centre_eV": -6.03, "lower_mark_eV": -7.8, "upper_mark_eV": -2.9}}, "states_at_the_fermi_level_per_eV_per_atom": 0.55, "mean_states_per_eV_per_atom_in_ranges_from_the_fermi_level": {"−1.5 to 0 eV": 0.97, "−0.3 to 0 eV": 0.5, "0 to 0.3 eV": 0.61, "0 to 1.5 eV": 0.44}, "shares_at_the_fermi_level_percent": {"Co 3d": 52, "Rh 4d": 34, "P 3p": 8, "the rest": 6}, "states_at_the_fermi_level_per_eV_per_atom_of_its_element": {"Co 3d": 0.85, "Rh 4d": 0.57, "P 3p": 0.12}}, "ground_state": {"method": "r²SCAN", "program": "our DFT code", "energy_above_hull_meV_per_atom": 69, "magnetic_order": "ferromagnetic", "kind_of_order_is_decided_in_this_method": false}, "notes_on_the_results": {"notes": ["Within 1.5 eV of the Fermi level the density of states, per eV and atom and averaged over about 0.1 eV, is highest (1.36) at −1.15 eV. Within 1.5 eV of the Fermi level it is lowest (0.25) at +0.85 eV.", "The remaining notes are on the crystal's structure and ground state.", "Another structure of this formula, one built by analogy with a form of NiRhP, in space group P4/nmm, lies 21 meV per atom below the crystal.", "The magnetic order is undecided, since the lowest states are too close to rank with confidence."]}, "run_times": {"this_property": ["Our DFT code, r²SCAN single point with density of states (12 atoms, 360 k-points, 2,160-point k-mesh for the density of states, spin-polarised): 2.7 min on 16 vCPUs (Intel Xeon)."]}}